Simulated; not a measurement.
{"formula": "Sc8NiCu2", "space_group": "C2/m", "property": "relaxed structure and formation energy", "method": {"name": "r²SCAN", "program": "dft", "known_error": "On magnetic metals in our tests, it missed measured formation enthalpies by 0.08 eV per atom and volumes by 2% on average. Its competing phases and elements may have used one too. Put on one zero, their energies agreed within 0.13 meV per atom in nine of ten, but about one magnetic run in fifty ended in another state."}, "notes": ["A learned potential took the relaxation's first steps, and DFT finished it. No distortion of lower symmetry was looked for, except any that an order of spins or orbitals brings, so the crystal may be unstable against one.", "The hull is built from a list of measured and predicted phases of these elements, in the same method. Most of those were relaxed by a learned potential and then loosely by DFT, which in a few left the potential's cell as it was.", "In our tests the cohesive energies of 22 transition metals missed by 0.4 eV per atom on average, and a compound carries its elements' errors in proportion.", "The states at the Fermi level are averaged over about 0.1 eV.", "A label such as Sc1 counts that element's sites, in the structure's order.", "The formation energy is relative to hcp Sc (ferromagnetic in r²SCAN, unlike the real metal; the moments lower that metal by about 40 meV per Sc atom), ferromagnetic fcc Ni and fcc Cu.", "Our list of phases has no other structure of this formula, so none was compared.", "r²SCAN can give a metal moments that are too large, or that the real one lacks, and can choose the wrong order."], "caution": "Some of these results are doubtful; see the notes after them.", "structure": {"cell": {"a": 15.855, "b": 4.723, "c": 6.218, "beta": 108.36}, "sites": [["Sc", "4i", 0.0923, 0, 0.4451], ["Sc", "4i", 0.1669, 0, 0.9733], ["Sc", "4i", 0.3024, 0, 0.6875], ["Sc", "4i", 0.4696, 0, 0.2113], ["Ni", "2a", 0, 0, 0], ["Cu", "4i", 0.3175, 0, 0.2886]], "relaxed_in": "r²SCAN", "before_relaxation": {"source": "a calculated one from the Alexandria database", "space_group": "C2/m", "cell": {"a": 15.862, "b": 4.73, "c": 6.263, "beta": 108.49}, "sites": [["Sc", "4i", 0.0931, 0, 0.4439], ["Sc", "4i", 0.1662, 0, 0.9717], ["Sc", "4i", 0.3024, 0, 0.6893], ["Sc", "4i", 0.4705, 0, 0.2115], ["Ni", "2a", 0, 0, 0], ["Cu", "4i", 0.3175, 0, 0.2898]]}}, "values": {"formation_energy_eV_per_atom": -0.187, "energy_above_hull_meV_per_atom": 19, "cohesive_energy_eV_per_atom": 4.25, "band_gap_eV": 0.0, "states_at_fermi_level_per_eV_per_atom": 0.57, "unenhanced_sommerfeld_coefficient_mJ_per_K2_per_mol_of_atoms": 1.33, "density_g_per_cm3": 4.1, "volume_Å3_per_atom": 20.09, "magnetic_order": "ferromagnetic", "kind_of_order_is_decided_in_this_method": false, "net_moment_μB_per_formula_unit": 1.78, "dimensions_of_bonding": 3, "is_polar": false, "nearest_neighbours_Å": {"Sc–Cu": 2.57, "Sc–Ni": 2.69}, "neighbours": {"Sc1": "1 Ni at 2.69 Å, 2 Cu at 2.98 Å and 10 Sc at 3.11 to 3.52 Å", "Sc2": "3 Cu (1 at 2.57 and 2 at 2.92 Å), 1 Ni at 2.70 Å and 9 Sc at 3.10 to 3.49 Å", "Sc3": "3 Cu (1 at 2.57 and 2 at 3.06 Å) and 10 Sc at 3.10 to 3.49 Å", "Sc4": "1 Cu at 2.60 Å, 2 Ni at 2.82 Å and 10 Sc at 3.07 to 3.52 Å", "Ni": "8 Sc (2 at 2.69, 2 at 2.70 and 4 at 2.82 Å) [cube]", "Cu": "9 Sc (3 at 2.57 to 2.60 and 6 at 2.92 to 3.06 Å)"}, "lowest_mixture_of_other_formulas": [{"formula": "Sc2Cu", "space_group": "Pnma", "share_of_atoms": 0.545, "formation_energy_eV_per_atom": -0.205, "structure_is_by_analogy": true}, {"formula": "Sc3Ni", "space_group": "Pnma", "share_of_atoms": 0.364, "formation_energy_eV_per_atom": -0.257, "structure_is_by_analogy": true}, {"formula": "Sc", "share_of_atoms": 0.091}], "energy_above_that_mixture_meV_per_atom": 19}, "notes_on_the_results": {"notes": ["The relaxed crystal is itself among the listed phases, one from Alexandria.", "The magnetic order is undecided, since the lowest states are too close to rank with confidence."]}, "run_times": {"relaxation_and_ground_state": ["The learned potential PET-OMat, first guess at the structure, which DFT may not use (11 atoms): 13 s on 4 vCPUs (AMD EPYC).", "r²SCAN single point, 2 runs (11 atoms): 16 s (160 k-points, light settings) and 24 s (48 k-points, spin-polarised) on 4 vCPUs (AMD EPYC).", "r²SCAN single point, 17 runs (spin-polarised): from 14 s (11 atoms, 160 k-points, light settings) to 81 s (22 atoms, 120 k-points, light settings) on 16 vCPUs (AMD EPYC), summing to 9.3 min.", "r²SCAN relaxation, 2 runs (spin-polarised, 5 steps): 44 s (11 atoms, 200 k-points) and 1.9 min (22 atoms, 216 k-points) on 16 vCPUs (AMD EPYC).", "r²SCAN single point, 3 runs (22 atoms, spin-polarised, light settings): from 2.0 min (96 k-points) to 10 min (120 k-points) on 16 vCPUs, summing to 16 min.", "r²SCAN single point with band energies (11 atoms, 432 k-points, bands at 338 k-points, spin-polarised): 56 s on 16 vCPUs (AMD EPYC).", "Together these used 7.7 vCPU-hours."]}}